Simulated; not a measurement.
{"formula": "WSeS", "space_group": "P-3m1", "property": "lattice thermal conductivity", "of": {"temperature_K": 600}, "method": {"name": "the phonons' Boltzmann equation with three-phonon, four-phonon and isotope scattering, and wave-like tunnelling between branches, on forces from r²SCAN+rVV10", "program": "Our DFT code, phono3py 4.13 and FourPhonon 1.3, with our own scripts for the force constants", "known_error": "In our test of r²SCAN+rVV10 near 300 K on 14 crystals of layers or chains, and none of molecules, it was typically a factor of 1.4 from the measured value, and mostly too high."}, "notes": ["Se and S are ordered here on sites with like surroundings, over which a real sample may mix them at random. The conductivity is the ordered model's. Scattering by disorder is left out, so the disordered alloy's may be several times lower, above all where it mixes unlike masses.", "The conductivity is a mean over directions, for the perfect lattice as it is at 0 K, whether or not that survives to this temperature.", "The force constants were fitted to the forces in 124 randomly displaced supercells, with Born charges found by perturbation theory in our DFT code with r²SCAN.", "Across weak bonds the value is the least sure: in three layered crystals, other random supercells moved it by 11 to 24%, and the ratio of the best direction to the worst by up to 37%.", "The strongest bonds set the cubic forces' share, which says little of a loosely held atom.", "The carriers' medians are weighted by the heat that each mode carries, and that of the free path needn't be the product of the other two. These medians follow whichever modes still carry the heat, so more scattering can raise them.", "The carriers' speed along a direction is only its part that way, and the figures that name no direction are of the mean.", "Branches are counted from the lowest at each wavevector.", "The phonons' mesh has 2,205 wavevectors, and a listed mode's share of the heat is that of all its equivalent wavevectors together. The modes nearest Γ also stand for the longer waves that the mesh misses, so their shares, and those of the lowest frequencies, depend on the mesh.", "The grains' walls are taken to scatter every phonon.", "Wavevectors q are in the reciprocal axes of the conventional cell.", "The values leave out spin–orbit coupling."], "caution": "The crystal's structure or ground state is in some doubt; see the notes after the results.", "structure": {"cell": {"a": 3.234, "c": 12.83}, "sites": [["W", "2d", "1/3", "2/3", 0.2402], ["Se", "2d", "1/3", "2/3", 0.6274], ["S", "2d", "1/3", "2/3", 0.879]], "relaxed_in": "r²SCAN+rVV10", "starting_structure": "a calculated one from the Materials Project"}, "values": {"conductivity_W_per_m_K": 26, "conductivity_by_axis_W_per_m_K": {"a": 38, "b": 38, "c": 1.2}, "isotopically_pure_conductivity_W_per_m_K": 27, "conductivity_in_100_nm_grains_W_per_m_K": 13, "lattice_thermal_diffusivity_mm2_per_s": 13, "isochoric_heat_capacity_MJ_per_m3_K": 2.07, "heat_carriers": {"median_free_path_nm": 92, "median_speed_km_per_s": 2.8, "median_lifetime_ps": 24, "percent_of_heat_capacity_that_carries_half_the_heat": 3.7}, "heat_carriers_along_the_best_direction": {"median_speed_km_per_s": 2.4, "median_lifetime_ps": 24, "percent_of_heat_capacity_that_carries_half_the_heat": 2.5}, "heat_carriers_along_the_worst_direction": {"median_speed_km_per_s": 1.3, "median_lifetime_ps": 64, "percent_of_heat_capacity_that_carries_half_the_heat": 0.07}, "frequency_below_which_heat_is_carried_cm-1": {"50%": 77, "90%": 119}, "percent_of_heat_by_frequency_cm-1": {"0 to 20": 2, "20 to 40": 14, "40 to 60": 16, "60 to 80": 21, "80 to 100": 22, "100 to 120": 15, "120 to 140": 6, "over 140": 4}, "percent_of_heat_by_branch": {"1": 16, "2": 17, "3": 15, "4": 18, "5": 18, "6": 14, "7 to 18": 3}, "modes_that_carry_the_most_heat": [{"branch": 4, "at": "q = (1/21, 0, 0)", "equivalent_wavevectors": 6, "frequency_cm-1": 30, "speed_km_per_s": 5.2, "lifetime_ps": 78, "percent_of_heat": 1.8}, {"branch": 4, "at": "q = (1/21, 0, 1/5)", "equivalent_wavevectors": 6, "frequency_cm-1": 31, "speed_km_per_s": 5.0, "lifetime_ps": 70, "percent_of_heat": 1.3}, {"branch": 4, "at": "q = (0, 1/21, 1/5)", "equivalent_wavevectors": 6, "frequency_cm-1": 31, "speed_km_per_s": 5.0, "lifetime_ps": 65, "percent_of_heat": 1.2}, {"branch": 5, "at": "q = (1/21, 1/21, 1/5)", "equivalent_wavevectors": 12, "frequency_cm-1": 51, "speed_km_per_s": 4.8, "lifetime_ps": 38, "percent_of_heat": 1.1}, {"branch": 5, "at": "q = (1/21, 1/21, 2/5)", "equivalent_wavevectors": 12, "frequency_cm-1": 52, "speed_km_per_s": 4.6, "lifetime_ps": 34, "percent_of_heat": 0.8}, {"branch": 2, "at": "q = (1/21, 0, 0)", "equivalent_wavevectors": 6, "frequency_cm-1": 19, "speed_km_per_s": 3.3, "lifetime_ps": 83, "percent_of_heat": 0.8}, {"branch": 5, "at": "q = (2/21, 1/21, 0)", "equivalent_wavevectors": 12, "frequency_cm-1": 75, "speed_km_per_s": 4.3, "lifetime_ps": 33, "percent_of_heat": 0.7}, {"branch": 5, "at": "q = (2/21, 0, 0)", "equivalent_wavevectors": 6, "frequency_cm-1": 58, "speed_km_per_s": 4.8, "lifetime_ps": 48, "percent_of_heat": 0.7}], "heat_capacity_weighted_anharmonic_linewidth_percent_of_frequency": 0.42, "cubic_forces_at_classical_thermal_displacements_percent_of_harmonic": 16, "four_phonon_percent_of_heat_carrying_phonons_scattering": 5, "tunnelling_percent_of_conductivity": 0}, "ground_state": {"method": "r²SCAN+rVV10", "program": "our DFT code", "energy_above_hull_meV_per_atom": 11, "magnetic_order": "none"}, "notes_on_the_results": {"notes": ["The conductivity would be 8% higher without four-phonon scattering, and 22% lower in the relaxation-time approximation.", "Our own correction for the longest sound waves, which phono3py's mesh samples poorly, gives 4% of the conductivity.", "A separate calculation of its harmonic spectrum, by frozen waves, found no imaginary mode at its own wavevectors.", "The remaining notes are on the crystal's structure and ground state.", "Only estimates put some other structures of this formula higher, so one may still be lower. They rest on stored DFT results in VASP's r²SCAN+rVV10, shifted by a fit to the scale of our DFT code's r²SCAN+rVV10. Only the shift depends on structures that a learned potential relaxed.", "At its size, the gap in r²SCAN+rVV10 is typically 20 to 40% too narrow, by our tests, and can be under half the real one."]}, "run_times": {"this_property": ["Drawing of randomly displaced supercells: 1 s on 4 vCPUs (AMD EPYC).", "Our DFT code, r²SCAN+rVV10 single point, 94 runs: from 7 s (24 atoms, 18 k-points) to 19 s (30 atoms, 20 k-points) on 16 vCPUs, summing to 17 min.", "Our DFT code, r²SCAN+rVV10 single point, 34 runs: from 11 s (18 atoms, 18 k-points) to 24 s (18 atoms, 20 k-points) on 4 vCPUs, summing to 8.9 min.", "Our DFT code, r²SCAN DFPT permittivity and Born charges with their ground state (6 atoms, 225 k-points, 225-point k-mesh for the density and further k-points of its own for the field's response): 11 s on 16 vCPUs (AMD EPYC).", "phono3py and FourPhonon, phonon Boltzmann transport with three-phonon scattering and randomly sampled four-phonon processes, after a fit of force constants to given forces (6 atoms, 2,205 three-phonon q-points): 4.6 min on 16 vCPUs (AMD EPYC).", "Together these used 6.5 vCPU-hours."]}}